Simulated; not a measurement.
{"formula": "PtTe", "space_group": "R-3m", "property": "sound speeds, the Debye temperature, and rough estimates of the thermal conductivity", "method": {"name": "Christoffel's equation for sound, starting from the crystal as relaxed in optB88-vdW", "program": "VASP 6.6.1", "run_in": "optB88-vdW", "by_quantity": ["Debye temperature, longitudinal speed of sound, transverse speed of sound: optB88-vdW, from the elastic constants"], "in_general": "The elastic constants, from strained cells in the ground state's own method, give the speeds and the Debye temperature. Cahill's model gives the conductivity of a glass, and Slack's formula a rough one for the crystal, with no scattering calculated and the anharmonicity guessed from Poisson's ratio. In our test on 51 measured crystals, with r²SCAN's elastic constants, Slack's was typically off by a factor of 2.6, either way. The ground state's own program gives the stresses. Our own scripts fit the elastic constants to them, and apply the published formulas."}, "caution": "Some of these results are doubtful; see the notes after them.", "structure": {"cell": {"a": 4.011, "c": 20.546}, "sites": [["Pt", "6c", 0, 0, 0.1305], ["Te", "6c", 0, 0, 0.4024]], "relaxed_in": "optB88-vdW", "starting_structure": "a measured one from the Crystallography Open Database"}, "values": {"longitudinal_sound_speed_of_a_polycrystal_in_km/s": 2.91, "shear_sound_speed_of_a_polycrystal_in_km/s": 1.51, "Debye_mean_of_the_sound_speeds_in_km/s": 1.64, "highest_sound_speed_in_any_direction_in_km/s": 3.47, "lowest_sound_speed_in_any_direction_in_km/s": 1.18, "acoustic_impedance_of_a_polycrystal_in_MRayl": 32.7, "Debye_temperature_from_the_elastic_constants_in_K": 170, "least_lattice_thermal_conductivity_at_300_K_by_Cahill's_model_in_W/(m_K)": 0.39, "lattice_thermal_conductivity_at_300_K_by_Slack's_formula_in_W/(m_K)": null}, "notes_on_the_results": {"notes": ["Sound, from the elastic constants by VASP's optB88-vdW: in a polycrystal 2.91 km/s lengthwise and 1.51 in shear, from a bulk modulus of 61.4 GPa, a shear modulus of 25.4 GPa and a density of 11.23 g/cm³. Its acoustic impedance is 32.7 MRayl.", "The three waves' speeds in km/s are 3.39, 1.94 and 1.18 along a; 2.34, 1.48 and 1.48 along c. Over all directions they range from 1.18 to 3.47.", "Debye temperature: 170 K, from a mean speed of 1.64 km/s, which is over the single crystal's directions and weights the slowest waves most.", "Cahill's model gives 0.39 W/(m K) at 300 K for the conductivity that its lattice would have as a glass, which is roughly the least that it could have.", "In optB88-vdW it is a metal, whose electrons carry and scatter heat, so Slack's estimate is left out.", "A strain moves atoms by up to 0.06 Å, so a constant may depend on the strain's size."]}, "run_times": {"this_calculation": ["The learned potential PET-OMat, finite-difference Hessian to precondition DFT's relaxation, 5 runs (4 atoms): 7 to 10 s each on 4 vCPUs (AMD EPYC), summing to 44 s.", "VASP, optB88-vdW relaxation in a fixed cell for the elastic constants, 5 runs (4 atoms, 18×18×18 k-mesh): from 6.2 min to 40 min (both of those: 3 steps) on 16 vCPUs, summing to 2.5 h.", "VASP, optB88-vdW single point for the elastic constants (4 atoms, 18×18×18 k-mesh): 3.1 min on 16 vCPUs (AMD EPYC).", "Together these used 40 vCPU-hours."]}}